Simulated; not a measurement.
{"formula": "K3SbO4", "space_group": "P2/c", "property": "Bader charges", "method": {"name": "r²SCAN, with Bader's analysis of the density", "program": "our DFT code", "known_error": "In our tests on over 100 crystals, our DFT code's and VASP's mean charges of an element differed by 0.01 e in the median, and by about 0.3 e at most, in perchlorates, where our DFT code's match a calculation with all the electrons."}, "notes": ["Sites are numbered by element in the order of the structure's list, and are given only where an element's atoms differ by 0.05 e or more.", "A Bader charge is not an oxidation state: in a salt it's usually smaller, and in an alloy it also counts how the atoms share the space.", "Our own script averages the atoms' charges, and gives any maximum of the density on a bond between two like atoms of a non-metal or metalloid to those atoms.", "The values leave out spin–orbit coupling.", "The remaining notes are on the crystal's structure and ground state.", "A real form can lie above another if it is made at high pressure or temperature. DFT can also misrank two forms, as r²SCAN puts rutile above anatase, and hcp Co above bcc.", "The gap in r²SCAN is typically 20 to 30% too narrow, by our tests."], "caution": "The crystal's structure or ground state is in some doubt; see the notes after the results.", "structure": {"cell": {"a": 6.543, "b": 7.357, "c": 5.671, "beta": 108.36}, "sites": [["K", "2e", 0, 0.1058, 0.25], ["K", "2e", 0, 0.6173, 0.25], ["K", "2f", 0.5, 0.3904, 0.25], ["Sb", "2f", 0.5, 0.8863, 0.25], ["O", "4g", 0.2914, 0.2958, 0.5705], ["O", "4g", 0.3322, 0.0877, 0.0071]], "relaxed_in": "r²SCAN", "starting_structure": "a calculated one from the Materials Project"}, "values": {"mean_charges_e": {"K": 0.83, "Sb": 2.91, "O": -1.35}, "charges_of_unlike_sites_e": {"O1": -1.37, "O2": -1.32}, "mean_basin_volumes_Å3": {"K": 18.9, "Sb": 9.8, "O": 15.7}}, "ground_state": {"method": "r²SCAN", "program": "our DFT code", "energy_above_hull_meV_per_atom": 37, "magnetic_order": "none"}, "notes_on_the_results": {"notes": ["The remaining notes are on the crystal's structure and ground state.", "The crystal lies 37 meV per atom above another structure of this formula, one built by analogy with a form of K₃BiO₄, in space group P-1."]}, "run_times": {"this_property": ["Our DFT code, r²SCAN single point with Bader charges (16 atoms, 144 k-points): 10 s on 16 vCPUs (AMD EPYC)."]}}